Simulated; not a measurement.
{"formula": "Ni3RhPt3", "space_group": "R-3", "property": "magnetocrystalline anisotropy and orbital moments", "method": {"name": "r²SCAN with spin–orbit coupling, in the projected form, by second variation, summed by tetrahedra, without the spins' canting", "program": "dft", "known_error": "On 20 ferromagnetic metals in our tests, given their measured structures and orders, it had the measured easy direction for 16 and the anisotropy constant within a factor of two for 10, but another order can reverse its sign. r²SCAN has no unique form for spins that can tilt. On 60 random magnets with small cells, in the DFT code but with smearing, older PAW data and coarser k-meshes, the spin–orbit part in its multicollinear form, which we trust less, differed from the projected form's by a median of 21%, and had the other sign for 6."}, "notes": ["With so heavy an element, second variation can be a third off a self-consistent result.", "The anisotropy is for 0 K, and includes the dipolar energy. We haven't tested the orbital moments against measurements.", "The remaining notes are on the crystal's structure and ground state.", "The magnetic orders were compared without spin–orbit coupling, which is strong on Rh, and can change which is lowest.", "r²SCAN can give a metal moments that are too large, or that the real one lacks, and can choose the wrong order."], "values": {"anisotropy_constant_MJ_per_m3": -3.91, "anisotropy_energy_meV_per_magnetic_atom": -0.57, "easy_plane_at_right_angles_to": "c", "direction_is_clear_of_the_k_point_error": true, "field_that_turns_it_out_of_the_plane_T": 16, "spin_magnetisation_T": 0.61, "orbital_moments_μB": {"spins along c": {"Ni": 0.031, "Rh": 0.053, "Pt": 0.1}, "spins along a": {"Ni": 0.038, "Rh": 0.047, "Pt": 0.097}}}, "structure": {"cell": {"a": 7.04, "c": 13.022}, "sites": [["Ni", "18f", 0.0445, 0.2306, 0.4182], ["Rh", "6c", 0, 0, 0.2562], ["Pt", "18f", 0.0386, 0.2459, 0.916]], "relaxed_in": "r²SCAN", "starting_structure": "a calculated one from the Alexandria database"}, "ground_state": {"method": "r²SCAN", "program": "dft", "energy_above_hull_meV_per_atom": 53, "magnetic_order": "ferromagnetic"}, "notes_on_the_results": {"notes": ["Spin–orbit coupling is added to the collinear state by second variation. In r²SCAN the spin moments within atomic spheres are Ni 1.01, Rh 0.97, Pt 0.40 μB. The magnetic atoms are taken to be those of Ni and Rh.", "The spins lie in the plane at right angles to c. Along c they cost 0.57 meV per magnetic atom more, so K = −3.91 MJ/m³, to within about 0.08 from the k-points and how they are summed.", "In meV per magnetic atom, the energy along a less that along c is made of −0.57 from spin–orbit coupling in second variation with smearing, +0.00 from removing the smearing and +0.00 from the dipolar fields between the atoms (without a sample's shape). Half the change in each element's spin–orbit energy is Ni +0.03, Rh +0.09, Pt −0.62. That splits what two elements cause together equally between them, and would add up to the first part if second order were exact.", "Orbital moments are means over a site's atoms, projected on orthogonalised (Löwdin) atomic orbitals, in second variation, and positive where parallel to the atom's spin.", "As a magnet it has no easy axis, and so no magnetic hardness.", "The dipolar part is summed over the spin density of the run without spin–orbit coupling. It leaves out each atom's field on itself, taking an atom to be all the points that lie nearest to it.", "In its projected form, r²SCAN sees the spin density only along the direction that is being tested, so a tilt of the spins away from that direction has no exchange field. Symmetry lets the spins cant when they lie along some of these directions. The projected form leaves out the energy of that canting, which can exceed the whole anisotropy, and reverse its sign.", "The finest k-mesh has 6,561 points. The directions' energies are summed on it by tetrahedra, which have no smearing but converge more slowly with the k-mesh. The density, the spin and orbital moments and the elements' shares have a Gaussian smearing of 0.1 eV. The PAW data and the cutoff, of 627 eV, are the defaults of the DFT code."]}, "run_times": {"this_property": ["r²SCAN single point (14 atoms, 243 k-points, spin-polarised): 34 s on 8 vCPUs (Intel Xeon).", "NumPy and SciPy, dipolar sum over the spin density: 6 s on 8 vCPUs (Intel Xeon).", "r²SCAN single point with force-theorem magnetic anisotropy, continued from the converged state, 2 runs (14 atoms, 243 k-points, spin-polarised): 8.0 min (1,944-point k-mesh for the non-self-consistent bands) and 27 min (6,561-point k-mesh for the non-self-consistent bands) on 8 vCPUs (Intel Xeon).", "Together these used 4.7 vCPU-hours."]}}